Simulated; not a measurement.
{"formula": "Pb2YSbO6", "space_group": "C2/m", "property": "elastic stiffness", "method": {"name": "r²SCAN, from the stresses under strains of about 1% with the atoms relaxed, at 0 K", "program": "dft", "known_error": "In our tests of r²SCAN on semiconductors and insulators without moments, the bulk modulus was typically 6% from the measured one (167 crystals), and the shear modulus 4%, mostly too high (57)."}, "notes": ["The constants are the independent ones, in Voigt's notation, with x along a and y in the plane of a and b.", "The first three moduli are a polycrystal's, as Hill's means of Reuss's and Voigt's bounds, and they give the sound speeds and the Debye temperature. The hydrostatic bulk modulus is a single crystal's, in the limit of zero pressure. The minimum conductivity is Cahill's estimate of what vibrations alone would carry in the same solid fully disordered, at high temperature, and isn't the crystal's.", "An elastically stable crystal can still have unstable vibrations.", "The values leave out spin–orbit coupling.", "The remaining notes are on the crystal's structure and ground state.", "A real form can lie above another if it is made at high pressure or temperature. DFT can also misrank two forms, as r²SCAN puts rutile above anatase, and hcp Co above bcc.", "The gap in r²SCAN is typically 20 to 30% too narrow, by our tests.", "With spin–orbit coupling a gap in r²SCAN is usually too narrow, so it needn't be nearer the real one than the gap without."], "caution": "Some of these results are doubtful; see the notes after them.", "structure": {"cell": {"a": 10.034, "b": 5.853, "c": 5.955, "beta": 124.88}, "sites": [["Pb", "4i", 0.2452, 0, 0.7221], ["Y", "2a", 0, 0, 0], ["Sb", "2d", 0, 0.5, 0.5], ["O", "4i", 0.267, 0, 0.1945], ["O", "8j", 0.0478, 0.2604, 0.3161]], "relaxed_in": "r²SCAN", "starting_structure": "a calculated one from the Materials Project"}, "values": {"bulk_modulus_GPa": 140, "shear_modulus_GPa": 47.2, "young_modulus_GPa": 127, "poisson_ratio": 0.35, "elastically_stable": true, "elastic_constants_GPa": {"C11": 247, "C12": 91.8, "C13": 115, "C22": 226, "C23": 97.7, "C33": 189, "C44": 40.8, "C55": 69.7, "C66": 45.1, "C15": 13.6, "C25": -21.9, "C35": 2.5, "C46": -26.4}, "density_g_per_cm3": 8.35, "hydrostatic_bulk_modulus_GPa": 139, "bulk_modulus_bounds_GPa": [139, 141], "shear_modulus_bounds_GPa": [39.4, 55.0], "universal_anisotropy_index": 2.0, "bulk_over_shear_modulus": 2.97, "young_moduli_along_x_y_z_GPa": [168, 160, 120], "linear_compressibilities_along_x_y_z_per_TPa": [1.73, 2.48, 2.96], "longitudinal_sound_speed_km_per_s": 4.93, "transverse_sound_speed_km_per_s": 2.38, "mean_sound_speed_km_per_s": 2.67, "debye_temperature_K": 328, "minimum_lattice_thermal_conductivity_W_per_m_K": 0.91}, "ground_state": {"method": "r²SCAN", "program": "dft", "energy_above_hull_meV_per_atom": 21, "magnetic_order": "none"}, "notes_on_the_results": {"notes": ["The crystal is so anisotropic that its polycrystal's shear modulus, and what follows from that, is only a rough guide.", "The remaining notes are on the crystal's structure and ground state.", "Another structure of this formula, a measured one (COD 4338415) in space group C2/c, lies 9 meV per atom below the crystal."]}, "run_times": {"this_property": ["r²SCAN relaxation in a fixed cell for the elastic constants, 9 runs (10 atoms, 5×5×5 k-mesh): from 5 s (3 steps) to 33 s (5 steps) on 16 vCPUs, summing to 1.8 min."]}}